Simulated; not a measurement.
{"formula": "Sc3Ru2IrAl3", "space_group": "P-62m", "property": "relaxed structure and formation energy", "method": {"name": "r²SCAN", "program": "dft", "known_error": "On alloys and other crystals with few anions or none in our tests, it missed measured formation enthalpies by 0.05 eV per atom and volumes by 1.5% on average. Its competing phases and elements may have used any of our builds. Put on one zero, their energies agreed within 0.13 meV per atom in nine of ten, but about one magnetic run in fifty ended in another state."}, "notes": ["A learned potential took the relaxation's first steps, and DFT finished it. No distortion of lower symmetry was looked for, except any that an order of spins or orbitals brings, so the crystal may be unstable against one.", "The values with spin–orbit coupling rest on a further run, with no atom moved. All the others leave it out.", "The hull is built from a list of measured and predicted phases of these elements, in the same method. Most of those were relaxed by a learned potential and then loosely by DFT, which in a few left the potential's cell as it was.", "In our tests the cohesive energies of 22 transition metals missed by 0.4 eV per atom on average, and a compound carries its elements' errors in proportion.", "The states at the Fermi level are averaged over about 0.1 eV.", "The formation energy is relative to hcp Sc (ferromagnetic in r²SCAN, unlike the real metal; the moments lower that metal by about 40 meV per Sc atom), hcp Ru, fcc Ir and fcc Al.", "Our list of phases has no other structure of this formula, so none was compared."], "values": {"formation_energy_eV_per_atom": -0.735, "energy_above_hull_meV_per_atom": 94, "cohesive_energy_eV_per_atom": 5.47, "band_gap_eV": 0.0, "states_at_fermi_level_per_eV_per_atom": 0.72, "unenhanced_sommerfeld_coefficient_mJ_per_K2_per_mol_of_atoms": 1.69, "density_g_per_cm3": 6.65, "volume_Å3_per_atom": 16.94, "magnetic_order": "none", "formation_energy_with_spin_orbit_eV_per_atom": -0.734, "band_gap_with_spin_orbit_eV": 0.0, "states_at_fermi_level_with_spin_orbit_per_eV_per_atom": 0.67, "dimensions_of_bonding": 3, "is_polar": false, "nearest_neighbours_Å": {"Ir–Al": 2.56, "Ru–Al": 2.58, "Sc–Ir": 2.77}, "neighbours": {"Sc": "1 Ir at 2.77 Å, 4 Ru at 2.81 Å, 6 Al (2 at 3.01 and 4 at 3.11 Å) and 4 Sc at 3.49 Å", "Ru": "3 Al at 2.58 Å and 6 Sc at 2.81 Å", "Ir": "6 Al at 2.56 Å and 3 Sc at 2.77 Å", "Al": "2 Ir at 2.56 Å, 2 Ru at 2.58 Å, 2 Al at 2.85 Å and 6 Sc (2 at 3.01 and 4 at 3.11 Å)"}, "shortest_distances_of_other_pairs_Å": {"Ru–Ru": 3.87, "Ir–Ir": 3.92}, "lowest_mixture_of_other_formulas": [{"formula": "Sc6Ru5Al7", "space_group": "P6_3/mcm", "share_of_atoms": 0.482, "formation_energy_eV_per_atom": -0.714, "structure_is_by_analogy": true}, {"formula": "Sc6Ir5Al7", "space_group": "P6_3/mcm", "share_of_atoms": 0.224, "formation_energy_eV_per_atom": -1.045, "structure_is_from": "OQMD"}, {"formula": "Sc2RuIr", "space_group": "Fm-3m", "share_of_atoms": 0.196, "formation_energy_eV_per_atom": -0.895, "structure_is_from": "the Materials Project"}, {"formula": "Ru2Al3", "space_group": "I4/mmm", "share_of_atoms": 0.098, "formation_energy_eV_per_atom": -0.766, "structure_is_from": "the Materials Project"}], "energy_above_that_mixture_meV_per_atom": 94}, "structure": {"cell": {"a": 6.699, "c": 3.922}, "sites": [["Sc", "3f", 0.4141, 0, 0], ["Ru", "2d", "1/3", "2/3", 0.5], ["Ir", "1a", 0, 0, 0], ["Al", "3g", 0.7548, 0, 0.5]], "relaxed_in": "r²SCAN", "before_relaxation": {"source": "a calculated one from the Alexandria database", "space_group": "P-62m", "cell": {"a": 6.682, "c": 4.002}, "sites": [["Sc", "3f", 0.4146, 0, 0], ["Ru", "2d", "1/3", "2/3", 0.5], ["Ir", "1a", 0, 0, 0], ["Al", "3g", 0.7557, 0, 0.5]]}}, "notes_on_the_results": {"notes": ["No lower state came from starting with parallel or opposed spins."]}, "run_times": {"relaxation_and_ground_state": ["The learned potential PET-MAD, first guess at the structure, which DFT may not use (9 atoms): 11 s on 4 vCPUs (Intel Xeon).", "r²SCAN single point, 11 runs: from 10 s (9 atoms, 243 k-points, light settings) to 47 s (18 atoms, 135 k-points, spin-polarised, light settings) on 4 vCPUs (Intel Xeon), summing to 4.4 min.", "r²SCAN single point (18 atoms, 162 k-points, spin-polarised, light settings): 32 s on 16 vCPUs (Intel Xeon).", "r²SCAN relaxation (9 atoms, 324 k-points, 8 steps): 36 s on 4 vCPUs (Intel Xeon).", "r²SCAN relaxation (9 atoms, 832 k-points, 6 steps): 23 s on 16 vCPUs (Intel Xeon).", "r²SCAN single point with band energies (9 atoms, 360 k-points, bands at 144 k-points): 8 s on 16 vCPUs (Intel Xeon).", "r²SCAN single point with density of states (9 atoms, 200 k-points, 1,600-point k-mesh for the density of states): 19 s on 4 vCPUs (Intel Xeon).", "r²SCAN+SOC single point with density of states (9 atoms, 200 k-points, 1,600-point k-mesh for the density of states): 33 s on 16 vCPUs (Intel Xeon).", "Together these used 47 vCPU-minutes."]}}